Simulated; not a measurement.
{"formula": "Ac6US12", "space_group": "R-3", "property": "relaxed structure and formation energy", "method": {"name": "r²SCAN+rVV10", "program": "dft", "known_error": "On compounds of Pa to Cm in our tests, with or without rVV10, it missed over 50 measured formation enthalpies by 0.07 to 0.08 eV per atom and 147 volumes by 2.2% on average."}, "notes": ["A learned potential took the relaxation's first steps, and DFT finished it. No distortion of lower symmetry was looked for, except any that an order of spins or orbitals brings, so the crystal may be unstable against one.", "The values with spin–orbit coupling rest on a further run, with no atom moved. All the others leave it out. With Pa to Cm we haven't tested the coupling's effect on the formation energy against measurement, and it can differ much between functionals and between programs.", "The hull is built from a list of measured and predicted phases of these elements, in the same method. Most of those were relaxed by a learned potential and then loosely by DFT, which in a few left the potential's cell as it was.", "In our tests the cohesive energies of Th to Cm missed by up to 1 eV per atom.", "A label such as S1 counts that element's sites, in the structure's order.", "The formation energy is relative to fcc Ac, α-U and orthorhombic S₈.", "Our list of phases has no other structure of this formula, so none was compared.", "Actinium and uranium have no stable isotopes, so this crystal is radioactive.", "With spin–orbit coupling a gap in r²SCAN+rVV10 is usually too narrow, so it needn't be nearer the real one than the gap without."], "caution": "Some of these results are doubtful; see the notes after them.", "structure": {"cell": {"a": 12.677, "c": 12.161}, "sites": [["Ac", "18f", 0.048, 0.265, 0.641], ["U", "3a", 0, 0, 0], ["S", "18f", 0.0359, 0.2229, 0.4001], ["S", "18f", 0.0527, 0.1919, 0.8876]], "relaxed_in": "r²SCAN+rVV10", "before_relaxation": {"source": "a calculated one from the Alexandria database", "space_group": "R-3", "cell": {"a": 12.724, "c": 12.246}, "sites": [["Ac", "18f", 0.048, 0.2645, 0.641], ["U", "3a", 0, 0, 0], ["S", "18f", 0.0362, 0.2241, 0.4012], ["S", "18f", 0.0514, 0.1923, 0.8885]]}}, "values": {"formation_energy_eV_per_atom": -2.277, "energy_above_hull_meV_per_atom": 82, "cohesive_energy_eV_per_atom": 5.75, "band_gap_eV": 0.8, "gap_is_direct": false, "least_direct_gap_eV": 0.81, "density_g_per_cm3": 5.84, "volume_Å3_per_atom": 29.69, "magnetic_order": "none", "formation_energy_with_spin_orbit_eV_per_atom": -2.282, "band_gap_with_spin_orbit_eV": 0.65, "least_direct_gap_with_spin_orbit_eV": 0.66, "dimensions_of_bonding": 3, "is_polar": false, "nearest_neighbours_Å": {"U–S": 2.57, "Ac–S": 2.89}, "neighbours": {"Ac": "7 S at 2.89 to 3.28 Å", "U": "6 S at 2.57 Å [US₆ octahedron, angles 86 to 94°]", "S1": "4 Ac at 2.89 to 2.98 Å", "S2": "1 U at 2.57 Å and 3 Ac (1 at 3.11, 1 at 3.15 and 1 at 3.28 Å)"}, "lowest_mixture_of_other_formulas": [{"formula": "Ac2US5", "space_group": "Pnma", "share_of_atoms": 0.421, "formation_energy_eV_per_atom": -2.349, "structure_is_by_analogy": true}, {"formula": "AcS2", "space_group": "Pnma", "share_of_atoms": 0.316, "formation_energy_eV_per_atom": -2.207, "structure_is_by_analogy": true}, {"formula": "Ac2S3", "space_group": "Pnma", "share_of_atoms": 0.263, "formation_energy_eV_per_atom": -2.557, "structure_is_by_analogy": true}], "energy_above_that_mixture_meV_per_atom": 82}, "notes_on_the_results": {"notes": ["Through its 7 S, Ac shares edges with 8 Ac and 1 U, and corners with 2 Ac and 1 U. Through its 6 S, U shares edges with 6 Ac, and corners with 6 Ac.", "No moments survive from a start with parallel spins.", "The band gap is indirect, from a point near k = (0.05, 0.42, 0.25) to the zone-boundary point k = (0, 1, 0.5). The least direct gap lies at a point near k = (0.05, 0.42, 0.25). Here k is in the reciprocal axes of the conventional cell.", "Spin–orbit coupling changes the gap by at most a third, and on average narrows the direct gaps by under a third of the least one, so the bands are taken not to be inverted by it.", "At its size, the gap in r²SCAN+rVV10 is typically 20 to 40% too narrow, by our tests, and can be under half the real one."]}, "run_times": {"relaxation_and_ground_state": ["The learned potential PET-OMat, first guess at the structure, which DFT may not use (19 atoms): 9 s on 4 vCPUs (AMD EPYC).", "r²SCAN+rVV10 single point, 3 runs (19 atoms): from 30 s (3×3×3 k-mesh, spin-polarised) to 40 s (81 k-points) on 16 vCPUs (Intel Xeon), summing to 1.8 min.", "r²SCAN+rVV10 single point (19 atoms, 3×3×3 k-mesh): 85 s on 4 vCPUs (Intel Xeon).", "r²SCAN+rVV10 relaxation (19 atoms, 54 k-points, 6 steps): 66 s on 16 vCPUs (AMD EPYC).", "r²SCAN+rVV10 single point with band energies, 2 runs (19 atoms, 54 k-points): 38 s (bands at 19 k-points) and 53 s (bands at 64 k-points) on 16 vCPUs (Intel Xeon).", "r²SCAN+rVV10+SOC single point with band energies, 2 runs (19 atoms, 3×3×3 k-mesh): 2.8 min (bands at 10 k-points) and 32 min (with a search for the band edges over many further k-points) on 16 vCPUs (Intel Xeon).", "Together these used 10 vCPU-hours."]}}